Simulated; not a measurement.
{"formula": "Pb2MnTeO6", "space_group": "Fm-3m", "property": "orbital make-up of the electronic states", "method": {"name": "r²SCAN+U (U = 1.7 eV on Mn), with Löwdin's projections of the states", "program": "our DFT code", "known_error": "In our tests on eleven compounds of Cr to Ni, VASP's U, which acts on other orbitals than our DFT code's, gave the d states 1 to 9 points more of the valence edge, in one made the lowest empty state another band's, and moved the d states' centre up by up to 0.4 eV and the anion's p down by up to 0.6 in the five where those were compared, while another choice of orbitals often changes a share by 10 to 60% of itself."}, "notes": ["Our DFT code projects the states on free atoms' orbitals, made orthogonal by Löwdin's method, and our own script averages over energy, so counts and shares are approximate.", "A shell's centre is the mean energy of the middle 80% of its filled states, over all its element's atoms, and its marks are the means around their 10% and 90% points. Its count includes its share of the bonds, so a formally empty shell has one too.", "What a shell has below the lowest energy that is counted, as in the 2s bands of N, O and F, is left out, so its count can be short.", "Energies are from the valence-band top, and states are counted down to −12 eV, or −17 for Pb 6s and Te 5s. A shell may have gaps between its marks, so its centre is a mean and needn't be a level. Weight in a distant band can pull a mark far out, and the centre too.", "The U lowers the filled states of the shell that it acts on and raises the empty ones, so these figures depend on its size.", "The shares of the highest filled and the lowest empty state are means over any states that are degenerate with them. Those within 0.3 eV can differ, since a flatter band nearby can outweigh that state.", "The rest of the states lies in shells that aren't named, such as most elements' outer s, or in no orbital, as between the atoms. Most metals' empty p shells aren't projected on, so their neighbours' counts and shares take in part of that weight.", "These states are calculated without spin–orbit coupling, which would split Pb 6p and Te 5p.", "The remaining notes are on the crystal's structure and ground state.", "In our tests on oxides, the gap in r²SCAN with a U missed measured ones by 0.5 eV on average, and was about as often too wide as too narrow.", "With spin–orbit coupling a gap in r²SCAN+U is usually too narrow, so it needn't be nearer the real one than the gap without.", "r²SCAN+U can choose the wrong magnetic order, or give one to a crystal that really has none."], "structure": {"cell": {"a": 8.099}, "sites": [["Pb", "8c", 0.25, 0.25, 0.25], ["Mn", "4a", 0, 0, 0], ["Te", "4b", 0.5, 0.5, 0.5], ["O", "24e", 0.262, 0, 0]], "relaxed_in": "r²SCAN+U (U = 1.7 eV on Mn)", "starting_structure": "a calculated one from the Open Quantum Materials Database"}, "values": {"filled_shells": {"Pb 6s": {"electrons_per_atom": 1.9, "centre_eV": -7.28, "lower_mark_eV": -8.6, "upper_mark_eV": -2.5}, "Pb 6p": {"electrons_per_atom": 0.9, "centre_eV": -4.46, "lower_mark_eV": -6.5, "upper_mark_eV": -2.6}, "Mn 3d": {"electrons_per_atom": 5.1, "centre_eV": -2.65, "lower_mark_eV": -5.5, "upper_mark_eV": -0.8}, "Te 5s": {"electrons_per_atom": 0.7, "centre_eV": -10.9, "lower_mark_eV": -11.2, "upper_mark_eV": -7.3}, "Te 5p": {"electrons_per_atom": 1.2, "centre_eV": -7.02, "lower_mark_eV": -7.8, "upper_mark_eV": -5.1}, "O 2p": {"electrons_per_atom": 5.1, "centre_eV": -3.82, "lower_mark_eV": -7.4, "upper_mark_eV": -1.9}}, "shares_within_0.3_eV_of_the_valence_band_top_percent": {"Mn 3d": 55, "O 2p": 39, "Te 5p": 1, "the rest": 4}, "shares_within_0.3_eV_of_the_conduction_band_bottom_percent": {"O 2p": 28, "Te 5s": 27, "Pb 6p": 15, "Pb 6s": 2, "the rest": 28}, "shares_of_the_highest_filled_state_percent": {"Mn 3d": 54, "O 2p": 42, "the rest": 4}, "shares_of_the_lowest_empty_state_percent": {"Te 5s": 33, "O 2p": 30, "Pb 6s": 2, "Pb 6p": 1, "the rest": 33}}, "ground_state": {"method": "r²SCAN+U", "program": "our DFT code", "energy_above_hull_meV_per_atom": 27, "magnetic_order": "antiferromagnetic"}, "run_times": {"this_property": ["Our DFT code, r²SCAN+U single point with density of states (20 atoms, 75 k-points, 700-point k-mesh for the density of states, spin-polarised): 33 s on 16 vCPUs (AMD EPYC)."]}}